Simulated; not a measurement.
{"formula": "PaMo4O12", "space_group": "I4/mmm", "property": "magnetic ordering temperature, exchange couplings and magnons", "method": {"name": "r²SCAN linear response, with a classical Monte Carlo", "program": "The DFT code and UppASD 6.0.2", "known_error": "Our tests had too few crystals with such spins to give its error, but a weak ferromagnet's temperature can be over ten times too high."}, "notes": ["These values belong to the calculated collinear order, which may well not be the real one, and another order would have others.", "The spins are turned slightly, with all the electrons free to relax, and the energy is mapped on E = −Σ J e·e over pairs of unit vectors, so a positive J favours parallel spins.", "The response is on a k-mesh of 512 points, with 182 empty bands and a smearing of 0.1 eV.", "The response leaves out the U with which the crystal was relaxed.", "The model leaves out anisotropy, which can hold a collinear order against a small gain.", "The Curie–Weiss temperature is much rougher than an ordering temperature, and can have the wrong sign where couplings compete.", "A coupling's neighbours are the number of such pairs that an atom of its first site has, on average.", "The values leave out spin–orbit coupling.", "The remaining notes are on the crystal's structure and ground state.", "Few compounds of Pa have been made, so a missing competing phase is likelier than usual.", "r²SCAN+U can choose the wrong magnetic order, or give one to a crystal that really has none."], "caution": "Some of these results are doubtful; see the notes after them.", "values": {"curie_temperature_K": null, "mean_field_temperature_K": null, "curie_weiss_temperature_K": -93, "model_keeps_the_order": false, "magnon_bandwidth_meV": null, "mean_spins_with_what_they_induce_μB": {"Mo": 0.95}, "chief_couplings": [{"pair": "Mo–Mo", "distance_Å": 3.69, "neighbours": 2, "J_meV": 14.7}, {"pair": "Mo–Mo", "distance_Å": 3.91, "neighbours": 4, "J_meV": -8.6}, {"pair": "Mo–Mo", "distance_Å": 5.38, "neighbours": 4, "J_meV": 0.9}, {"pair": "Mo–Mo", "distance_Å": 5.38, "neighbours": 4, "J_meV": -0.8}, {"pair": "Mo–Mo", "distance_Å": 5.53, "neighbours": 2, "J_meV": -11.1}, {"pair": "Mo–Mo", "distance_Å": 5.53, "neighbours": 2, "J_meV": 1.5}, {"pair": "Mo–Mo", "distance_Å": 7.38, "neighbours": 2, "J_meV": -3.4}, {"pair": "Mo–Mo", "distance_Å": 7.82, "neighbours": 4, "J_meV": -7.8}, {"pair": "Mo–Mo", "distance_Å": 8.74, "neighbours": 8, "J_meV": 6.8}]}, "structure": {"cell": {"a": 7.816, "c": 7.384}, "sites": [["Pa", "2a", 0, 0, 0], ["Mo", "8f", 0.25, 0.25, 0.25], ["O", "8h", 0.2915, 0.2915, 0], ["O", "16n", 0, 0.2343, 0.1884]], "relaxed_in": "r²SCAN+U (U = 2.7 eV on Mo)", "starting_structure": "a calculated one from the Alexandria database"}, "ground_state": {"method": "r²SCAN+U", "program": "dft", "energy_above_hull_meV_per_atom": 120, "magnetic_order": "ferromagnetic", "kind_of_order_is_decided_in_this_method": false}, "notes_on_the_results": {"notes": ["An oxide or a halide without a gap is often a false metal, whose couplings can be far from the real crystal's.", "In this calculation it is a metal. The moment on Pa (0.20 μB) counts as induced, and not as a spin.", "All of one atom's couplings add up to: Mo −24.1 meV. The model fades them out between 7 and 14 Å, and each sum is of the faded ones, though the chief couplings are given whole. Couplings that aren't listed change these sums markedly.", "Cooled in UppASD, the model ends in a spiral or canted state, 45 meV per spin below this order. In that state the Mo–Mo pairs at 3.91 Å that are parallel in this order have a mean cosine of −0.27, and the Mo–Mo pairs at 7.82 Å that are parallel in this order have a mean cosine of −0.72.", "In a classical Monte Carlo (UppASD) the cooled state orders at 109 K, against 262 K in mean field. Since that state isn't the collinear order that was calculated, neither of its temperatures is given as a value. Couplings from small turns may not hold so far from the calculated order, so they suggest only that turning some spins would lower it. Moments this small change their size as they turn, which the model leaves out, so the temperatures may be wrong by a factor of two or more.", "The remaining notes are on the crystal's structure and ground state.", "The magnetic order is undecided, since the lowest states are too close to rank with confidence.", "The crystal comes out as a metal with its U, which suits insulators: a U favours moments, and an order of charges or orbitals that would open a gap can be missed."]}, "run_times": {"this_property": ["r²SCAN single point (17 atoms, 4×4×4 k-mesh, spin-polarised, light settings): 31 s on 4 vCPUs (Intel Xeon).", "r²SCAN single point with exchange couplings (17 atoms, 8×8×8 k-mesh, spin-polarised): 92 min on 16 vCPUs (Intel Xeon).", "UppASD, classical Heisenberg Monte Carlo temperature scan with the model's ground state (4 spins and 388 couplings per cell, supercells of some thousands of spins): 2.0 min on 16 vCPUs (Intel Xeon).", "Together these used 25 vCPU-hours."]}}